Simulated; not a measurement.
{"formula": "Sr2BiFeO6", "space_group": "P2_1/c", "property": "electric field gradients and quadrupole couplings", "method": {"name": "r²SCAN+U (U = 2.5 eV on Fe)", "program": "dft", "known_error": "In our tests on 74 crystals, none a known magnet or with a U, 83 quadrupole couplings lay typically 10% from the measured ones, but small ones can be far off, and in four salts with nearly degenerate d orbitals Fe's Mössbauer splittings were mostly 1.6 to 3 times too large."}, "notes": ["The gradients are for atoms at rest. Vzz is the tensor's principal value of largest size. A coupling is the size of eQVzz/h, for the isotope's tabulated quadrupole moment Q (Stone, IAEA, INDC(NDS)-0833, 2021, and for Bi arXiv:2503.19488). A site's number counts its element's sites in the structure's order. The gradients are calculated with harder PAW data than usual, which can change the gradients at elements other than Bi by about a tenth.", "Spin–orbit coupling is left out, which can move the gradients at and beside Bi. In our tests it moved some heavy elements' by next to nothing, and Bi's in Bi₂Se₃ by over half.", "The gradients are those of the magnetic state, whose order, uneven filling of the orbitals or slight distortion can give a site a gradient or an asymmetry that the structure's symmetry forbids. Where it makes a site's atoms differ, the largest is given. An NQR line leaves out the hyperfine field of that order, which would split it.", "The remaining notes are on the crystal's structure and ground state.", "In our tests on oxides, the gap in r²SCAN with a U missed measured ones by 0.5 eV on average, and was about as often too wide as too narrow.", "r²SCAN+U can choose the wrong magnetic order, or give one to a crystal that really has none."], "structure": {"cell": {"a": 5.726, "b": 5.735, "c": 9.886, "beta": 125.24}, "sites": [["Sr", "4e", 0.2567, 0.0287, 0.7507], ["Bi", "2a", 0, 0, 0], ["Fe", "2d", 0.5, 0, 0.5], ["O", "4e", 0.1898, 0.013, 0.2559], ["O", "4e", 0.2571, 0.7122, 0.0349], ["O", "4e", 0.3237, 0.2223, 0.0354]], "relaxed_in": "r²SCAN+U (U = 2.5 eV on Fe)", "starting_structure": "a calculated one from the Alexandria database"}, "values": {"sites": {"Sr": {"Vzz_1e21_V_per_m2": -4.44, "asymmetry": 0.72, "isotope": "87Sr", "quadrupole_coupling_size_MHz": 32.8, "highest_NQR_line_MHz": 5.23}, "Bi": {"Vzz_1e21_V_per_m2": 2.21, "asymmetry": 0.3, "Vzz_axis": "at 48° to its shortest bond (to O)", "isotope": "209Bi", "quadrupole_coupling_size_MHz": 22.6, "highest_NQR_line_MHz": 3.74}, "Fe": {"Vzz_1e21_V_per_m2": 0.27, "asymmetry": 0.44}, "O1": {"Vzz_1e21_V_per_m2": 11.3, "asymmetry": 0.01, "isotope": "17O", "quadrupole_coupling_size_MHz": 7.0, "highest_NQR_line_MHz": 2.1}, "O2": {"Vzz_1e21_V_per_m2": 10.8, "asymmetry": 0.03, "isotope": "17O", "quadrupole_coupling_size_MHz": 6.68, "highest_NQR_line_MHz": 2.0}, "O3": {"Vzz_1e21_V_per_m2": 10.7, "asymmetry": 0.03, "isotope": "17O", "quadrupole_coupling_size_MHz": 6.63, "highest_NQR_line_MHz": 1.99}}}, "ground_state": {"method": "r²SCAN+U", "program": "dft", "energy_above_hull_meV_per_atom": 0, "magnetic_order": "antiferromagnetic"}, "notes_on_the_results": {"notes": ["By Löwdin's projections, Bi's p orbital along the axis of Vzz holds 0.56 electrons, and the two across it 0.57 each on average. These counts move charge from anions to cations, so they compare only between sites with like neighbours, and to about 0.03 electron. In our tests an imbalance of under 0.2 electron followed the gradient poorly."]}, "run_times": {"this_property": ["r²SCAN+U single point with electric field gradients (20 atoms, 150 k-points, spin-polarised, 800 eV cutoff): 74 s on 16 vCPUs (AMD EPYC).", "r²SCAN+U single point (20 atoms, 150 k-points, spin-polarised): 82 s on 16 vCPUs (AMD EPYC).", "Together these used 42 vCPU-minutes."]}}